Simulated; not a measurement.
{"defect": "a vacancy of N", "passivant": "OH", "place": "1.3 Å into the GaN from interface 1, the Ga face, (0001), of GaN under SiO₂", "stack": "SiO₂ on the polar faces of GaN", "series": ["the passivants of one N vacancy (at N133, a vacancy of N) in a stack of SiO₂ on the polar faces of GaN, by the passivant"], "model": "The clean cell has 266 atoms and is 11.5 × 11.5 Å in the plane. It repeats 12 Å of GaN and 13 Å of amorphous SiO₂, with no vacuum. In the plane the GaN has r²SCAN's lattice constant (a = 3.184 Å). The film is one small, fully bonded network of about 2.3 g/cm³, which stands in for the glass. Interface 1 has 12 Ga–O bonds to the film. Interface 2 has seven N–Si and four N–Ga bonds to the film, with four Ga atoms in the film beside it. Both faces' bonding was chosen by counting electrons, to fill every bond and to offset the crystal's polarisation. The cell has one threefold Ga atom and three threefold O atoms. The cell is one of 48 networks that were annealed by switching bonds under a model of springs, with six H atoms on chosen sorts of site. The learned potential PET-MAD relaxed the lowest, and r²SCAN chose among eight for a low energy, a clean gap, a small field in the channel and a usual density. The cell was aged until 47 anneals and pushes with PET-MAD proposed nothing that r²SCAN put 0.01 eV lower. r²SCAN then relaxed its atoms and its period. A real interface has many local structures, and this is only one.", "method": "Plane-wave PAW DFT in our DFT code, with waves that fade out about a cutoff of 510 eV and end at 561, the one k-point (¼, ¼, ¼) and 0.01 eV of Gaussian smearing. The meta-GGA r²SCAN and the screened hybrid HSE06 each relaxed all the atoms, at a fixed lattice. The learned potential PET-MAD, which knows no charge, relaxed 86 starts of the bare defect and 140 with the passivant, and proposed their forms. Rough neutral single points, and then the relaxed states' orbitals, suggested which charges could be stable with the Fermi level between about -1.0 and 4.8 eV on HSE06's scale below. No charge past ±4 was tried, nor past ±2 in a cell that differs from the clean one only by an O atom or an added H. r²SCAN relaxed the likeliest forms, and any that were built by rule, with the charge +3, +2, +1, 0, −1, −2, −3 or −4 when bare and +4, +3, +2, +1 or 0 with the passivant. In each charge that the bare defect or the passivated one held, it also relaxed any new form among the lowest two that another learned potential found from those forms and 32 or more distortions. For the bare and the passivated defect that search had two rounds, whose starts and forms are counted together, repeats included. The second had more and other distortions, and handed up to twice as many forms to r²SCAN. In the end, in the model of the images, one Gaussian and its dipole were replaced, unless that gave a lower energy, by three Gaussian charges of either sign, at the defect's centre and 4 Å above and below it, which add up to its own and are fitted to the far atoms' potential. The forms were then ranked again. HSE06 relaxed the lowest of them, and further starts. Each charge's lowest state was then solved again with a free spin and a search for lower electronic states. A charge counts only if it stays at the defect, and its periodic images are removed by this study's own solution of Komsa and Pasquarello's model for layered dielectrics. The single points are only of the charges that HSE06 holds. So small a cell can't show a shallow level. A layer's band edges are calculated apart, in the same functional on a k-mesh, and lined up by the potential at its inner atoms. They are the bulk material's, and lack a thin layer's confinement, though a monolayer's are those of the lone sheet. A crystal's have r²SCAN's shift from spin–orbit coupling, which nothing else has, and a glass's lie in the tails of its bands. No energy has vibrations or temperature.", "known_errors": "Against 10 measured activation energies of H₂'s reaction with dangling bonds and of the H's loss, with zero-point terms, HSE06 was 0.35 eV off on average (16% of their size). That missed our marks, but beat predicting no change between like cases. The others' mean misses were: HISS 0.36 eV (17%), r²SCAN 0.39 eV (18%). At the Si and Ge of a channel, its barriers counted from H₂ in the gas were on average 0.33 eV too low (21%), and its energies to free an H atom 0.48 eV too high (18%). Some of the measured barriers count from H₂ dissolved in the oxide, which could move that first error by 0.1 eV (6%) either way. Those are all in Si, SiGe, SiC or SiO₂, and no other material's, passivant's or step's energy was checked. r²SCAN's anharmonic X–H stretches were on average 2.6% from 12 measured ones, some of them on free surfaces. That failed our check, as it did no better between like cases than predicting no change. Against 10 measured levels of dangling bonds at Si and SiC under SiO₂, HSE06 was 0.58 eV off on average (28% of the gap). That failed our check, as it did no better between like cases than predicting no change. On Si its +1/0 levels were on average 0.31 eV too low (28%), and its 0/−1 levels 0.13 eV too high (12%). On SiC those of a C adatom over a second-layer C, which may not be the measured centre, were 2.01 eV too high (62%). On the hollow site, which was tried afterwards, its +1/0 level was 0.43 eV too low (13%), and its 0/−1 level 0.92 eV too high (28%). Against 46 measured levels of main-group defects in bulk crystals, placed in the middle of such stacks' channels, HSE06 gave a value for 43, and was 0.13 eV off on average (7% of the gap). That missed our marks, but beat predicting no change between like cases. Against 24 measured levels of transition metals placed likewise, HSE06 was 0.18 eV off on average (13% of the gap). That passed our check. Against 9 measured levels in insulators, which are less surely assigned, HSE06 gave a value for 7, and was 0.54 eV off on average (8% of the insulator's calculated gap), mostly too low. That missed our marks, but beat predicting no change between like cases. Against 36 measured valence offsets at insulators, HSE06 was 0.73 eV off on average (36% of their size), mostly too low. That missed our marks, but beat predicting no change between like cases. HSE06's isotropic hyperfine couplings were a median of 22% from 9 measured ones. That missed our marks, but beat predicting no change between like cases. This stack's HSE06 barrier for holes from GaN into amorphous SiO₂, at its (0001) face, is 1.16 eV (53%) under the median of 4 laboratories' measurements, which span 1.4 eV. This stack's HSE06 barrier for holes from GaN into amorphous SiO₂, at its (000-1) face, is 1.60 eV (60%) under the median of 2 laboratories' measurements, which span 1.1 eV. This stack's HSE06 barrier for electrons from GaN into amorphous SiO₂, at its (0001) face, is 0.31 eV (11%) over one laboratory's measurement. This stack's HSE06 barrier for electrons from GaN into amorphous SiO₂, at its (000-1) face, is 1.10 eV (52%) over one laboratory's measurement. A 4×4 k-mesh moved r²SCAN's formation energies of seven defects by up to 0.03 eV (about 1%) in a stack on Si that is 12 Å wide, and a Si vacancy's by 0.18 eV (about 5%) in one of 11 Å. The search for forms had one round unless the method says two, and it can miss a lower one, above all in a glass. After one round, a harder search put some charge over 0.1 eV lower in r²SCAN in 18 of 70 random defects, by 0.55 eV on average (19% of those formation energies) and up to 1.3. After two, a third round did so in 8 of 50 others, by 0.47 eV on average (23% of those formation energies) and up to 1.0. A state with fewer than two unpaired electrons had our DFT code's light search for lower electronic states, and its standard one lowered none of 180 such states. In 139 defects, VASP's r²SCAN levels on the same structures differed by 0.02 eV on average (0.8% of the first layer's HSE06 gap). In 73 cases drawn at random, a wider search from another seed found a passivated form over 0.1 eV lower in r²SCAN for 21, by up to 3.44 eV (74% of its binding energy). In 69 cases, VASP's r²SCAN binding energy on the same structures differed by 0.03 eV on average (0.5%).", "notes": ["In HSE06's charge +3 the group has come apart, as H268 has left it.", "In HSE06's charge +2 the group has come apart, as H268 has left it.", "In HSE06's charge +1 the group has come apart, as H268 has left it.", "In HSE06's charge 0 the group has come apart, as H268 has left it.", "At a level outside the gap of GaN, one of the two charges would in time give its carrier to those bands. It stays at the defect here, since this thin cell's gap is wider or its own atoms hold it.", "Bare: In HSE06's charge +3, +2, +1, 0 and −1 a neighbouring O has moved into the vacant site and left its own, which makes another defect. So a level between such a charge and another joins two different defects.", "Bare: In HSE06 these atoms have left their sites in the clean stack, by up to 2.4 Å: in charge +3, +2, 0 and −1, O152. The energies and levels of such a charge include that rearrangement.", "Bare: In charge −3 the atoms ended in different forms in HSE06 and r²SCAN, so part of their difference is one of structure.", "Bare: In HSE06's charge +3 and +2 the defect's rebonding has left Si182 short of a bond, about 5 Å away and 4.1 Å into the amorphous SiO₂ from interface 1, the Ga face, (0001), of GaN under SiO₂. A carrier on such an atom counts as staying at the defect, but the place given doesn't follow it there.", "With the passivant: In HSE06 these atoms have left their sites in the clean stack, by up to 4.2 Å: in charge +3, +2, +1 and 0, Ga149. The energies and levels of such a charge include that rearrangement.", "With the passivant: In HSE06's charge +2 one of the stack's own H atoms has left its bond (Ga141–H155), which makes another defect. Its energy and levels include that reaction."], "conventions": "Edges, levels and orbitals count from each functional's own valence edge of GaN, where that layer comes nearest to the bare defect. A built-in field makes that edge vary with depth, which moves any energy that changes the charge. A binding energy is what it takes to remove the passivant, and a reaction energy is negative where passivation gives energy off. An energy at an edge or at mid-gap has the Fermi level there in GaN, and each defect in its lowest held charge. Atoms keep their numbers in the clean stack, added ones follow those, and z runs across the layers. Each near atom is at its periodic image nearest the defect, so a bond may cross the cell's edge. An IAO charge is an atom's charge in our DFT code's intrinsic atomic orbitals.", "band_edges_eV": {"HSE06": {"GaN": {"valence": 0.0, "conduction": 3.21}, "amorphous SiO₂": {"valence": -1.03, "conduction": 6.44}}, "HISS": {"GaN": {"valence": 0.0, "conduction": 4.06}, "amorphous SiO₂": {"valence": -1.33, "conduction": 7.21}}, "r²SCAN": {"GaN": {"valence": 0.0, "conduction": 2.36}, "amorphous SiO₂": {"valence": -0.76, "conduction": 5.6}}, "G₀W₀ from HSE06, in the bulk crystal, on HSE06's scale, with no like correction to the defect's levels": {"known_error": "G₀W₀'s edges aren't shown to be better than the hybrids'. It has no vertex terms or vibrations, its gap of Si is 1.41 eV, or 26% over the 1.12 measured at room temperature, and a start from r²SCAN made seven crystals' gaps 6 to 15% narrower.", "GaN": {"valence": -0.8, "conduction": 3.11}}}, "binding_energy_eV": {"against a free OH radical": {"with both in charge +3": {"HISS": 3.02}, "with both in charge +2": {"HSE06": 5.34, "HISS": 5.36, "r²SCAN": 5.44}, "with both in charge +1": {"HSE06": 4.17, "HISS": 4.48, "r²SCAN": 4.35}, "with both in charge 0": {"HSE06": 5.74, "HISS": 6.02, "r²SCAN": 5.76}, "at the valence edge": {"HSE06": 3.62, "HISS": 3.25, "r²SCAN": 4.38}, "at mid-gap": {"HSE06": 4.82, "HISS": 5.01, "r²SCAN": 4.89}, "at the conduction edge": {"HSE06": 5.57, "HISS": 5.52, "r²SCAN": 5.76}}}, "reaction_energy_at_mid-gap_eV": {"exchanging atoms with O₂ molecules and H₂ molecules": {"HSE06": -4.43, "HISS": -4.78, "r²SCAN": -4.44}, "from H₂O, giving off 1/2 H₂": {"HSE06": -1.81, "r²SCAN": -1.96}}, "effect on the gap of GaN": {"bare, it has a deep level in the gap; with the passivant, it has a deep level in the gap": ["HSE06", "HISS", "TASK", "r²SCAN"]}, "lowest_held_charges_as_the_Fermi_level_rises_through_that_gap": {"bare": {"HSE06": ["+3", "+1", "0", "−1"], "HISS": ["+3", "+1", "0", "−1"], "r²SCAN": ["+3", "+1", "0"]}, "passivated": {"HSE06": ["+2", "0"], "HISS": ["+2", "0"], "r²SCAN": ["+2", "0"]}}, "charge_transition_levels_eV": {"bare": {"+3/+2, which are never the lowest together in HSE06": {"HSE06": 1.72, "HISS": 2.11}, "+2/+1, which are never the lowest together in HSE06": {"HSE06": 1.09, "HISS": 1.68, "r²SCAN": 0.53}, "+1/0": {"HSE06": 2.74, "HISS": 3.17, "r²SCAN": 2.05}, "0/−1": {"HSE06": 3.04, "HISS": 3.55, "r²SCAN": 2.49}, "−1/−2, which are never the lowest together in HSE06": {"HSE06": 4.46, "HISS": 5.06, "r²SCAN": 3.82}, "−1/−3": {"HSE06": 4.36, "HISS": 4.83, "r²SCAN": 3.75}, "−2/−3, which are never the lowest together in HSE06": {"HSE06": 4.26, "HISS": 4.6, "r²SCAN": 3.68}}, "passivated": {"+3/+2": {"HSE06": -0.74, "HISS": -0.23, "r²SCAN": -1.25}, "+2/+1, which are never the lowest together in HSE06": {"HSE06": 2.25, "HISS": 2.56, "r²SCAN": 1.62}, "+2/0": {"HSE06": 1.71, "HISS": 2.1, "r²SCAN": 1.13}, "+1/0, which are never the lowest together in HSE06": {"HSE06": 1.17, "HISS": 1.64, "r²SCAN": 0.65}}}, "agreement_of_the_functionals": {"spread_of_the_binding_energy_at_mid-gap": "0.19 eV, or 4% of HSE06's binding energy", "all_give_the_reaction_with_the_elements_one_sign": true}, "bare_at_mid-gap_in_HSE06": [{"charge": "+1", "net_spin_moment_mu_B": 0, "atoms": [{"atom": "Ga149", "bonds_angstrom": {"N123": 1.892, "N135": 1.947, "O247": 1.961, "O152": 2.005}, "bond_angles_degrees": [78.4, 98.6, 105.0, 109.4, 117.1, 147.3], "iao_charge": 1.04, "iao_charge_in_the_clean_stack": 0.98}, {"atom": "Ga147", "bonds_angstrom": {"O241": 1.813, "N134": 1.934, "N131": 1.952, "O247": 2.015}, "bond_angles_degrees": [103.8, 104.7, 105.0, 112.0, 112.7, 118.1], "iao_charge": 1.0, "iao_charge_in_the_clean_stack": 0.96}, {"atom": "Ga146", "bonds_angstrom": {"N128": 1.948, "N130": 1.982, "Si201": 2.443}, "bond_angles_degrees": [95.3, 107.3, 151.2], "iao_charge": 0.56}, {"atom": "Ga118", "bonds_angstrom": {"N101": 1.915, "N102": 1.921, "N104": 1.928, "O247": 2.034}, "bond_angles_degrees": [107.3, 108.3, 108.6, 110.0, 110.4, 112.1], "iao_charge": 0.91, "iao_charge_in_the_clean_stack": 0.85}, {"atom": "O247", "bonds_angstrom": {"Ga149": 1.961, "Ga147": 2.015, "Ga118": 2.034}, "bond_angles_degrees": [105.7, 111.4, 116.2], "iao_charge": -0.72, "iao_charge_in_the_clean_stack": -0.87}, {"atom": "Si201", "bonds_angstrom": {"O242": 1.611, "O260": 1.613, "O152": 1.642, "Ga146": 2.443}, "bond_angles_degrees": [86.4, 101.2, 109.9, 111.3, 114.9, 127.0], "iao_charge": 1.47, "iao_charge_in_the_clean_stack": 1.79}], "distances_across_the_defect_angstrom": {"Ga149–Ga118": 3.18, "Ga147–Ga118": 3.35, "Ga149–Ga147": 3.38, "Ga149–Ga146": 3.38, "Ga147–Ga146": 3.5, "Ga146–Ga118": 3.64}, "new_bonds_angstrom": {"Ga118–O247": 2.03, "Ga146–Si201": 2.44, "Ga149–O247": 1.96}, "broken_bonds_angstrom": {"Ga146–O247": 2.33, "Si201–O247": 3.49}, "largest_move_of_a_host_atom_angstrom": {"within 5 Å": 3.15, "beyond": 0.23}, "localised_orbitals": [{"eV": 4.83, "spin": "both", "filling": 0.0, "share_on_the_near_atoms": 0.42, "largest_shares": {"Ga146": 0.1, "Ga149": 0.07, "O247": 0.04, "Ga136": 0.03}}], "included_correction_for_periodic_images_eV": 0.16}], "passivated_in_HSE06": [{"charge": "+3", "net_spin_moment_mu_B": 1, "atoms": [{"atom": "O267", "bonds_angstrom": {"Ga147": 1.915, "Ga146": 1.932, "Ga118": 1.937}, "bond_angles_degrees": [112.6, 116.3, 116.7], "iao_charge": -0.76}, {"atom": "H268", "bonds_angstrom": {"N135": 1.02}, "iao_charge": 0.32}, {"atom": "N123", "bonds_angstrom": {"Ga108": 1.897, "Ga148": 1.922, "Ga141": 1.934}, "bond_angles_degrees": [111.2, 115.2, 123.6], "iao_charge": -0.59, "iao_charge_in_the_clean_stack": -0.89}, {"atom": "Ga149", "bonds_angstrom": {"O153": 1.828, "O154": 1.883, "O235": 1.907, "O223": 2.031}, "bond_angles_degrees": [71.9, 75.7, 99.6, 117.9, 142.0, 157.4], "iao_charge": 1.31, "iao_charge_in_the_clean_stack": 0.98}, {"atom": "N135", "bonds_angstrom": {"H268": 1.02, "Ga150": 1.913, "Ga142": 1.931, "Ga120": 2.031}, "bond_angles_degrees": [105.0, 105.1, 109.9, 109.9, 112.4, 114.1], "iao_charge": -0.83, "iao_charge_in_the_clean_stack": -0.84}, {"atom": "Ga136", "bonds_angstrom": {"N122": 1.855, "N129": 1.877, "N121": 1.891}, "bond_angles_degrees": [116.6, 118.2, 121.0], "iao_charge": 0.96, "iao_charge_in_the_clean_stack": 0.96}, {"atom": "O153", "bonds_angstrom": {"Si185": 1.724, "Ga149": 1.828, "Ga150": 2.124}, "bond_angles_degrees": [108.2, 110.9, 136.4], "iao_charge": -0.8, "iao_charge_in_the_clean_stack": -0.81}, {"atom": "O152", "bonds_angstrom": {"Si201": 1.594, "Ga148": 1.803}, "bond_angles_degrees": [124.1], "iao_charge": -0.86, "iao_charge_in_the_clean_stack": -0.81}], "new_bonds_angstrom": {"Ga118–O267": 1.94, "N135–H268": 1.02, "Ga146–O267": 1.93, "Ga147–O267": 1.92, "Ga149–O153": 1.83, "Ga149–O154": 1.88, "Ga149–O223": 2.03, "Ga149–O235": 1.91}, "broken_bonds_angstrom": {"N123–Ga149": 5.52, "N135–Ga149": 3.78, "Ga136–O153": 3.43, "Ga149–O152": 5.03}, "largest_move_of_a_host_atom_angstrom": {"within 5 Å": 4.18, "beyond": 0.55}, "hirshfeld_spins": {"N123": 0.76}, "hyperfine_couplings_MHz": [{"atom": "Ga108", "isotope": "Ga-69", "isotropic": -103.8, "principal_values": [-110.8, -107.6, -93.0]}, {"atom": "N123", "isotope": "N-14", "isotropic": 31.4, "principal_values": [-7.8, -7.5, 109.5]}, {"atom": "Ga148", "isotope": "Ga-69", "isotropic": -103.7, "principal_values": [-106.8, -104.0, -100.2]}, {"atom": "Ga141", "isotope": "Ga-69", "isotropic": -78.9, "principal_values": [-81.8, -78.5, -76.5]}], "localised_orbitals": [{"eV": 1.26, "spin": "down", "filling": 0.0, "share_on_the_near_atoms": 0.75, "largest_shares": {"N123": 0.67}}], "included_correction_for_periodic_images_eV": 1.47}, {"charge": "+2", "net_spin_moment_mu_B": 0, "atoms": [{"atom": "O267", "bonds_angstrom": {"Ga147": 1.913, "Ga118": 1.922, "Ga146": 1.923}, "bond_angles_degrees": [114.4, 114.7, 116.3], "iao_charge": -0.76}, {"atom": "H268", "bonds_angstrom": {"N135": 1.015}, "iao_charge": 0.29}, {"atom": "N135", "bonds_angstrom": {"H268": 1.015, "Ga142": 1.935, "Ga150": 1.946, "Ga120": 1.953}, "bond_angles_degrees": [100.0, 103.9, 110.0, 111.3, 112.3, 117.7], "iao_charge": -0.82, "iao_charge_in_the_clean_stack": -0.84}, {"atom": "Ga149", "bonds_angstrom": {"H155": 1.522, "O152": 1.937, "N123": 2.007, "O154": 2.092}, "bond_angles_degrees": [82.3, 99.9, 104.3, 113.9, 127.5, 132.0], "iao_charge": 0.85, "iao_charge_in_the_clean_stack": 0.98}, {"atom": "Ga136", "bonds_angstrom": {"N129": 1.866, "N122": 1.89, "N121": 1.9}, "bond_angles_degrees": [114.8, 119.4, 119.4], "iao_charge": 0.98, "iao_charge_in_the_clean_stack": 0.96}, {"atom": "O153", "bonds_angstrom": {"Si185": 1.625, "Ga150": 1.815}, "bond_angles_degrees": [114.3], "iao_charge": -0.87, "iao_charge_in_the_clean_stack": -0.81}, {"atom": "Ga141", "bonds_angstrom": {"N125": 1.844, "N123": 1.884, "N126": 1.885}, "bond_angles_degrees": [117.1, 117.1, 121.2], "iao_charge_in_the_clean_stack": 0.65}, {"atom": "H155", "bonds_angstrom": {"Ga149": 1.522}, "iao_charge": -0.06, "iao_charge_in_the_clean_stack": -0.09}], "new_bonds_angstrom": {"Ga118–O267": 1.92, "N135–H268": 1.02, "Ga144–O261": 2.2, "Ga146–O267": 1.92, "Ga147–O267": 1.91, "Ga149–O154": 2.09, "Ga149–H155": 1.52}, "broken_bonds_angstrom": {"N135–Ga149": 2.99, "Ga136–O153": 3.27, "Ga141–H155": 4.35}, "largest_move_of_a_host_atom_angstrom": {"within 5 Å": 3.56, "beyond": 0.76}, "included_correction_for_periodic_images_eV": 0.43, "near_atoms_angstrom": {"O267": [-1.25, 0.03, -0.1], "H268": [0.92, 1.62, 0.08], "N123": [2.15, -0.5, 0.06], "Ga118": [0.13], "Ga149": [1.5, 0.28, 1.79], "Ga146": [-1.52, -1.75, 0.58], "H155": [0.24, 1.05, 2.15], "N104": [0.69, 0.67, -2.62], "Ga147": [-2.32, 1.41, 0.67], "N135": [1.27, 2.54, -0.15], "Ga108": [-0.55, -1.97], "Ga148": [1.6, -2.33, 0.52], "O152": [1.45, -1.59, 2.31], "O247": [-1.21, -1.86, 2.33], "N101": [-1.51, -1.66, -2.59], "Ga120": [1.19, 2.46, -2.1], "Ga150": [-0.09, 3.75, 0.53], "N102": [-2.37, 1.4, -2.63], "Ga141": [3.98, -0.05, 0.22], "N128": [-3.32, -2.23, 0.1], "O154": [2.95, 1.7, 2.3], "N131": [-4.1, 0.87, 0.06], "Ga142": [3.0, 2.86, 0.66], "O153": [0.42, 3.99, 2.26], "N122": [2.89, -3.64, -0.05], "N126": [4.44, 1.76, -0.03], "N125": [5.2, -1.39, -0.07], "N129": [0.29, 5.52, -0.17], "N121": [3.42, 4.71, 0.16], "Si185": [-0.62, 4.86, 3.15], "Ga136": [2.48, -5.46, 0.26]}}, {"charge": "+1", "net_spin_moment_mu_B": 1, "atoms": [{"atom": "O267", "bonds_angstrom": {"Ga147": 1.923, "Ga146": 1.924, "Ga118": 1.931}, "bond_angles_degrees": [112.4, 116.0, 118.3], "iao_charge": -0.76}, {"atom": "H268", "bonds_angstrom": {"N135": 1.019}, "iao_charge": 0.29}, {"atom": "Ga149", "bonds_angstrom": {"H155": 1.76, "O152": 1.904, "N123": 2.052}, "bond_angles_degrees": [84.9, 86.9, 94.9], "iao_charge": 0.67, "iao_charge_in_the_clean_stack": 0.98}, {"atom": "N135", "bonds_angstrom": {"H268": 1.019, "Ga150": 1.925, "Ga142": 1.974, "Ga120": 1.976}, "bond_angles_degrees": [102.9, 107.0, 107.2, 109.5, 111.6, 118.0], "iao_charge": -0.82, "iao_charge_in_the_clean_stack": -0.84}], "new_bonds_angstrom": {"Ga118–O267": 1.93, "N135–H268": 1.02, "Ga146–O267": 1.92, "Ga147–O267": 1.92, "Ga149–H155": 1.76}, "broken_bonds_angstrom": {"N135–Ga149": 3.17}, "largest_move_of_a_host_atom_angstrom": {"within 5 Å": 1.67, "beyond": 0.48}, "hirshfeld_spins": {"Ga149": 0.55, "N123": 0.1}, "hyperfine_couplings_MHz": [{"atom": "Ga149", "isotope": "Ga-69", "isotropic": 4961.0, "principal_values": [4874.4, 4876.1, 5132.6]}, {"atom": "Ga141", "isotope": "Ga-69", "isotropic": 79.2, "principal_values": [63.0, 64.6, 110.0]}, {"atom": "H155", "isotope": "H-1", "isotropic": 76.5, "principal_values": [71.4, 73.9, 84.0]}, {"atom": "O152", "isotope": "O-17", "isotropic": -21.7, "principal_values": [-40.3, -12.6, -12.3]}], "localised_orbitals": [{"eV": 0.42, "spin": "up", "filling": 1.0, "share_on_the_near_atoms": 0.69, "largest_shares": {"Ga149": 0.45, "N123": 0.14, "H155": 0.07}}, {"eV": 2.5, "spin": "down", "filling": 0.0, "share_on_the_near_atoms": 0.67, "largest_shares": {"Ga149": 0.46, "N123": 0.1, "H155": 0.07}}], "included_correction_for_periodic_images_eV": 0.12}, {"charge": "0", "net_spin_moment_mu_B": 0, "atoms": [{"atom": "O267", "bonds_angstrom": {"Ga118": 1.916, "Ga147": 1.921, "Ga146": 1.922}, "bond_angles_degrees": [114.1, 116.8, 118.3], "iao_charge": -0.76}, {"atom": "H268", "bonds_angstrom": {"N123": 1.022}, "iao_charge": 0.32}, {"atom": "N123", "bonds_angstrom": {"H268": 1.022, "Ga108": 1.892, "Ga148": 1.93, "Ga141": 1.966}, "bond_angles_degrees": [103.3, 107.6, 108.0, 108.0, 112.1, 117.2], "iao_charge": -0.84, "iao_charge_in_the_clean_stack": -0.89}, {"atom": "Ga149", "bonds_angstrom": {}, "iao_charge": 0.54, "iao_charge_in_the_clean_stack": 0.98}, {"atom": "N135", "bonds_angstrom": {"Ga150": 1.861, "Ga142": 1.876, "Ga120": 1.881}, "bond_angles_degrees": [107.0, 112.5, 116.2], "iao_charge": -0.93, "iao_charge_in_the_clean_stack": -0.84}, {"atom": "Ga136", "bonds_angstrom": {"N129": 1.874, "N122": 1.885, "N121": 1.897}, "bond_angles_degrees": [113.7, 118.3, 121.2], "iao_charge": 0.97, "iao_charge_in_the_clean_stack": 0.96}, {"atom": "O153", "bonds_angstrom": {"Si185": 1.643, "Ga150": 1.889}, "bond_angles_degrees": [118.2], "iao_charge": -0.84, "iao_charge_in_the_clean_stack": -0.81}, {"atom": "O152", "bonds_angstrom": {"Si201": 1.594, "Ga148": 1.802}, "bond_angles_degrees": [125.1], "iao_charge": -0.87, "iao_charge_in_the_clean_stack": -0.81}], "new_bonds_angstrom": {"Ga118–O267": 1.92, "N123–H268": 1.02, "Ga146–O267": 1.92, "Ga147–O267": 1.92}, "broken_bonds_angstrom": {"N123–Ga149": 4.25, "N135–Ga149": 3.12, "Ga136–O153": 3.16, "Ga149–O152": 3.92}, "largest_move_of_a_host_atom_angstrom": {"within 5 Å": 2.89, "beyond": 0.51}, "included_correction_for_periodic_images_eV": 0.0}], "hydrogen's_vibrations_in_r²SCAN": {"charge": "+2", "stretches_with_only_that_bond's_atoms_moving_per_cm": [{"bond": "N135–H268", "length_angstrom": 1.018, "with_H": {"harmonic": 3447, "anharmonic_fundamental": 3287}, "with_D": {"harmonic": 2519, "anharmonic_fundamental": 2433}}]}, "higher_forms_with_the_passivant": {"charge +3": {"r²SCAN": [{"eV_higher": 0.06, "net_spin_moment_mu_B": 1, "new_bonds_angstrom": {"Ga118–O267": 1.94, "N123–H268": 1.02, "Ga146–O267": 1.93, "Ga147–O267": 1.91, "Ga149–O153": 1.83, "Ga149–O154": 1.89, "Ga149–O223": 2.04, "Ga149–O235": 1.91}, "broken_bonds_angstrom": {"N123–Ga149": 5.35, "N135–Ga149": 3.82, "Ga136–O153": 3.43, "Ga149–O152": 5.08}}, {"eV_higher": 1.23, "net_spin_moment_mu_B": 1, "new_bonds_angstrom": {"Ga118–O267": 2.12, "Ga146–O267": 2.13, "Ga147–O267": 2.06, "Ga149–O153": 1.82, "Ga149–O154": 1.88, "Ga149–O223": 2.06, "Ga149–O235": 1.92, "O267–H268": 0.98}, "broken_bonds_angstrom": {"N123–Ga149": 5.5, "N135–Ga149": 3.77, "Ga136–O153": 3.38, "Ga149–O152": 5.02}}]}, "charge +2": {"HSE06": [{"eV_higher": 0.63, "net_spin_moment_mu_B": 0, "new_bonds_angstrom": {"Ga118–O267": 1.93, "N123–H268": 1.02, "Ga146–O267": 1.92, "Ga147–O267": 1.91, "Ga149–O153": 1.81, "Ga149–O154": 1.86, "Ga149–O223": 2.08, "Ga149–O235": 1.93}, "broken_bonds_angstrom": {"N123–Ga149": 5.33, "N135–Ga149": 3.77, "Ga136–O153": 3.4, "Ga149–O152": 5.07}}], "r²SCAN": [{"eV_higher": 0.14, "net_spin_moment_mu_B": 0, "new_bonds_angstrom": {"Ga118–O267": 2.06, "N135–H268": 1.01, "Ga146–O267": 2.0, "Ga147–O267": 2.04, "Ga149–H155": 1.51, "Ga149–O267": 2.21}, "broken_bonds_angstrom": {"N135–Ga149": 3.0, "Ga136–O153": 2.96, "Ga141–H155": 4.04}}, {"eV_higher": 0.64, "net_spin_moment_mu_B": 0, "new_bonds_angstrom": {"Ga118–O267": 1.97, "N134–H268": 1.02, "Ga139–O151": 1.98, "Ga146–O267": 1.96, "Ga147–O261": 2.05, "Ga149–O267": 1.93}, "broken_bonds_angstrom": {"N134–Ga139": 3.28, "Ga137–O151": 2.71}}, {"eV_higher": 0.95, "net_spin_moment_mu_B": 0, "new_bonds_angstrom": {"Ga118–O267": 2.07, "N135–H268": 1.02, "Ga146–O267": 2.1, "Ga147–O267": 2.07, "Ga149–O267": 2.0}, "broken_bonds_angstrom": {"Ga120–N135": 3.14}}, {"eV_higher": 1.18, "net_spin_moment_mu_B": 0, "new_bonds_angstrom": {"Ga118–O267": 2.09, "N135–H268": 1.02, "Ga146–O267": 2.06, "Ga147–O267": 2.06, "Ga149–O267": 1.94}, "broken_bonds_angstrom": {"N135–Ga142": 2.93}}, {"eV_higher": 1.36, "net_spin_moment_mu_B": 0, "new_bonds_angstrom": {"Ga118–O267": 1.93, "N135–H268": 1.03, "Ga146–O267": 1.93, "Ga147–O267": 1.9, "Ga149–O153": 1.82, "Ga149–O154": 1.88, "Ga149–O223": 2.06, "Ga149–O235": 1.92}, "broken_bonds_angstrom": {"N123–Ga149": 5.27, "N135–Ga149": 3.76, "Ga136–O153": 3.42, "Ga149–O152": 5.16}}, {"eV_higher": 1.56, "net_spin_moment_mu_B": 0, "new_bonds_angstrom": {"Ga118–O267": 2.08, "Ga146–O267": 2.15, "Ga149–O267": 2.05, "O267–H268": 0.97}, "broken_bonds_angstrom": {"Ga136–O153": 2.91}}]}, "charge +1": {"r²SCAN": [{"eV_higher": 0.3, "net_spin_moment_mu_B": 1, "new_bonds_angstrom": {"Ga118–O267": 1.92, "N135–H268": 1.02, "Ga146–O267": 1.94, "Ga147–O267": 1.93}, "broken_bonds_angstrom": {"N123–Ga149": 4.62, "N135–Ga149": 3.36, "Ga136–O153": 3.11, "Ga149–O152": 3.93}}, {"eV_higher": 1.85, "net_spin_moment_mu_B": 1, "new_bonds_angstrom": {"Ga118–H268": 1.88, "Ga146–O267": 2.11, "Ga149–O267": 2.03, "O267–H268": 1.06}}, {"eV_higher": 2.26, "net_spin_moment_mu_B": 1, "new_bonds_angstrom": {"Ga118–O267": 2.13, "Ga146–O267": 2.04, "Ga147–O267": 2.06, "Ga149–O267": 2.01}}]}, "charge 0": {"r²SCAN": [{"eV_higher": 0.46, "net_spin_moment_mu_B": 0, "new_bonds_angstrom": {"Ga118–O267": 1.92, "N135–H268": 1.03, "Ga146–O267": 1.93, "Ga147–O267": 1.91}, "broken_bonds_angstrom": {"N123–Ga149": 4.32, "N135–Ga149": 3.28, "Ga136–O153": 3.18, "Ga149–O152": 4.05}}, {"eV_higher": 0.64, "net_spin_moment_mu_B": 0, "new_bonds_angstrom": {"Ga118–O267": 1.93, "N135–H268": 1.03, "Ga146–O267": 1.93, "Ga147–O267": 1.92}, "broken_bonds_angstrom": {"N123–Ga149": 2.81, "N135–Ga149": 3.25, "Ga136–O153": 2.83}}, {"eV_higher": 1.73, "net_spin_moment_mu_B": 0, "new_bonds_angstrom": {"Ga118–H268": 1.56, "Ga146–O267": 1.94, "Ga147–O267": 1.93, "Ga149–O267": 1.89, "Ga149–H268": 1.75}, "broken_bonds_angstrom": {"Ga149–O152": 3.25}}]}}, "charges_tried_and_not_held_with_the_passivant": {"HSE06": {"+4": "a hole lay in the stack's own filled states, wholly or in part"}, "r²SCAN": {"+4": "a hole lay in the stack's own filled states, wholly or in part"}}, "run_times": ["r²SCAN relaxation in our DFT code, 73 runs (265 to 266 atoms): 59 to 1,361 s each on 16 vCPUs (AMD EPYC, Intel Xeon).", "search of the defect's forms with the learned potential PET-MAD, 4 runs (265 to 267 atoms): 275 to 783 s each on 16 vCPUs (AMD EPYC, Intel Xeon).", "r²SCAN single point with a search for lower states in our DFT code, 10 runs (265 to 266 atoms): 193 to 655 s each on 16 vCPUs (AMD EPYC, Intel Xeon).", "r²SCAN rough single points on the proposed forms in our DFT code, 16 runs (265 to 267 atoms): 105 to 312 s each on 16 vCPUs (AMD EPYC, AMD EPYC 9755, Intel Xeon, Intel Xeon 6975P-C).", "relaxations with a learned potential, and not DFT, 22 runs (265 to 267 atoms): 8 to 21 s each on one shared H100.", "HSE06 relaxation in our DFT code (266 atoms): 371 s on 16 vCPUs (AMD EPYC).", "HSE06 single point with a search for lower states in our DFT code, 8 runs (265 to 266 atoms): 36 to 53 s each on one H200.", "HSE06 relaxation in our DFT code, 7 runs (265 atoms): 16 to 44 s each on one H200.", "r²SCAN relaxation in our DFT code, 40 runs (266 to 267 atoms): 12 to 40 s each on one H100.", "r²SCAN single point with a search for lower states in our DFT code, 4 runs (267 atoms): 15 to 22 s each on one H100.", "HSE06 relaxation in our DFT code, 7 runs (267 atoms): 18 to 45 s each on one H100.", "HSE06 single point with a search for lower states in our DFT code, 5 runs (267 atoms): 41 to 56 s each on one H100.", "HISS single point with a search for lower states in our DFT code, 8 runs (265 to 266 atoms): 51 to 93 s each on one H200.", "TASK single point with a search for lower states in our DFT code, 8 runs (265 to 266 atoms): 142 to 439 s each on 16 vCPUs (AMD EPYC, Intel Xeon).", "HISS single point with a search for lower states in our DFT code, 4 runs (267 atoms): 62 to 71 s each on one H100.", "TASK single point with a search for lower states in our DFT code, 4 runs (267 atoms): 13 to 20 s each on one H100.", "r²SCAN displacements of hydrogen in our DFT code (267 atoms): 527 s on 16 vCPUs (AMD EPYC 9755)."]}